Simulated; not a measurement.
{"formula": "C16H10O6", "space_group": "P2_1/c", "property": "relaxed structure and formation energy", "method": {"name": "r²SCAN+rVV10", "program": "dft", "known_error": "On molecular and organic crystals with hydrogen in our tests, none with a Hubbard U, it put 14 formation energies 0.1 eV per atom below their measured enthalpies, and made volumes 5% too small, on average. Its competing phases and elements may have used any of our builds. Put on one zero, their energies agreed within 0.13 meV per atom in nine of ten, but about one magnetic run in fifty ended in another state."}, "notes": ["A learned potential took the relaxation's first steps, and DFT finished it. No distortion of lower symmetry was looked for, except any that an order of spins or orbitals brings, so the crystal may be unstable against one.", "The hull is built from a list of measured and predicted phases of these elements, in the same method. Most of those were relaxed by a learned potential and then loosely by DFT, which in a few left the potential's cell as it was.", "The formation energy leaves out zero-point energy, which matters with so much hydrogen.", "The cohesive energy is relative to free atoms, and not to free molecules.", "An organic compound can lie far above the hull and still keep, since its bonds change only over high barriers.", "The groups are judged by their atoms' distances, and leave out bonds to metals.", "A label such as C1 counts that element's sites, in the structure's order.", "The formation energy is relative to graphite, H₂ molecules and O₂ molecules.", "Our list of phases has no other structure of this formula, so none was compared.", "In a crystal of molecules, the gap in r²SCAN+rVV10 was typically 35 to 45% narrower than by G₀W₀ in our tests."], "values": {"formation_energy_eV_per_atom": -0.348, "energy_above_hull_meV_per_atom": 217, "cohesive_energy_eV_per_atom": 5.47, "band_gap_eV": 3.76, "gap_is_direct": false, "least_direct_gap_eV": 3.8, "density_g_per_cm3": 1.62, "volume_Å3_per_atom": 9.54, "magnetic_order": "none", "covalent_groups_of_non_metals_per_formula_unit": {"C16H10O6": 1}, "dimensions_of_bonding": 0, "is_polar": false, "nearest_neighbours_Å": {"H–O": 0.99, "C–H": 1.08, "C–O": 1.22, "C–C": 1.38}, "neighbours": {"C1": "2 O at 1.36 and 1.49 Å and 2 C at 1.50 and 1.55 Å", "C2 and C5": "3 C at 1.38 to 1.50 Å", "C3, C6, C7 and C8": "1 H at 1.08 Å and 2 C at 1.38 to 1.40 Å (C–C–C 117 to 122°)", "C4": "2 O at 1.22 and 1.34 Å and 1 C at 1.46 Å", "H1, H3, H4 and H5": "1 C at 1.08 Å", "H2": "1 O at 0.99 Å, facing 1 O at 1.67 Å (O–H···O 164°)", "O1": "2 C at 1.34 and 1.49 Å (111° apart)", "O2": "1 H at 0.99 Å and 1 C at 1.36 Å", "O3": "1 C at 1.22 Å"}, "lowest_mixture_of_other_formulas": [{"formula": "C", "share_of_atoms": 0.484}, {"formula": "H2O", "space_group": "R-3", "share_of_atoms": 0.469, "formation_energy_eV_per_atom": -1.067, "structure_is_from": "the Materials Project"}, {"formula": "CO2", "space_group": "Pa-3", "share_of_atoms": 0.047, "formation_energy_eV_per_atom": -1.384, "structure_is_from": "the Materials Project"}], "energy_above_that_mixture_meV_per_atom": 217}, "structure": {"cell": {"a": 7.824, "b": 7.948, "c": 10.552, "beta": 111.52}, "sites": [["C", "4e", 0.0122, 0.0435, 0.4383], ["C", "4e", 0.1248, 0.681, 0.1244], ["C", "4e", 0.143, 0.6623, 0.574], ["C", "4e", 0.1898, 0.0397, 0.7759], ["C", "4e", 0.2405, 0.6314, 0.2532], ["C", "4e", 0.2773, 0.5552, 0.659], ["C", "4e", 0.3754, 0.7365, 0.3389], ["C", "4e", 0.3914, 0.6043, 0.7899], ["H", "4e", 0.0559, 0.6245, 0.4722], ["H", "4e", 0.2049, 0.1836, 0.4199], ["H", "4e", 0.2936, 0.0691, 0.1225], ["H", "4e", 0.4626, 0.6955, 0.44], ["H", "4e", 0.4937, 0.5177, 0.8538], ["O", "4e", 0.0405, 0.0879, 0.6695], ["O", "4e", 0.1919, 0.0854, 0.4731], ["O", "4e", 0.2638, 0.1318, 0.8729]], "relaxed_in": "r²SCAN+rVV10", "before_relaxation": {"source": "a measured one from the Crystallography Open Database", "space_group": "P2_1/c", "cell": {"a": 8.226, "b": 7.969, "c": 10.859, "beta": 114.03}, "sites": [["C", "4e", 0.008, 0.0441, 0.439], ["C", "4e", 0.1267, 0.6782, 0.1259], ["C", "4e", 0.1471, 0.666, 0.5778], ["C", "4e", 0.1862, 0.0416, 0.7742], ["C", "4e", 0.2388, 0.6276, 0.2535], ["C", "4e", 0.2796, 0.5631, 0.6634], ["C", "4e", 0.3729, 0.729, 0.3395], ["C", "4e", 0.3905, 0.6136, 0.7922], ["H", "4e", 0.065, 0.632, 0.489], ["H", "4e", 0.189, 0.169, 0.422], ["H", "4e", 0.294, 0.043, 0.132], ["H", "4e", 0.448, 0.686, 0.427], ["H", "4e", 0.486, 0.544, 0.852], ["O", "4e", 0.04, 0.0873, 0.6658], ["O", "4e", 0.1822, 0.0869, 0.4778], ["O", "4e", 0.2536, 0.1335, 0.87]]}}, "measured": ["Measured at an unlisted temperature: a = 8.226 Å, b = 7.969 Å, c = 10.859 Å and β = 114.03° (Jian et al., Acta Crystallographica E, 2009; COD 2223804). The relaxed volume is 6.1% smaller. In the measured cell, the relaxed fractional coordinates put every atom but H within 0.12 Å of its measured place, and every H within 0.24 Å. A measured place of H is often rough, above all where it was found with X-rays, which hardly see H and put it too near the atom that it is bonded to."], "notes_on_the_results": {"notes": ["Its volume ends 6% smaller than in the measured structure from which it began. The calculation leaves out thermal and zero-point expansion.", "The strongest bonds, judged by their lengths, form separate C₁₆H₁₀O₆ groups, and the shortest contact between those is H–O at 1.67 Å. Between atoms other than H it is O–O at 2.63 Å.", "No moments survive from a start with parallel spins.", "The band gap is indirect, from a point near k = (0.46, 0.35, 0.01) to the zone-boundary point k = (0.5, 0, 0). At their nearest, the two edges' k-points lie 0.28 Å⁻¹ apart. The least direct gap lies at the zone-boundary point k = (0.5, 0, 0). Here k is in the reciprocal axes of the conventional cell."]}, "run_times": {"relaxation_and_ground_state": ["The learned potential PET-MAD, first guess at the structure, which DFT may not use (64 atoms): 37 s on 4 vCPUs (AMD EPYC).", "r²SCAN+rVV10 single point (64 atoms, 16 k-points, spin-polarised): 12 s on 16 vCPUs (AMD EPYC).", "r²SCAN+rVV10 relaxation, 3 runs (64 atoms): from 8 s (20 k-points, 2 steps) to 23 s (16 k-points, 14 steps) on 16 vCPUs (AMD EPYC), summing to 53 s.", "r²SCAN+rVV10 single point with band energies, 3 runs (64 atoms, 20 k-points): from 8 s (bands at 15 k-points) to 21 s (bands at 57 k-points) on 16 vCPUs (AMD EPYC), summing to 44 s.", "Together these used 32 vCPU-minutes."]}}